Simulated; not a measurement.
{"formula": "HfVCu2Ge4", "space_group": "P4mm", "property": "a calculation that gave no result", "of": {"calculation": "magnetocrystalline anisotropy", "settings": {"functional": "r2SCAN", "self-consistent": false}}, "method": {"name": "magnetocrystalline anisotropy, for the crystal as relaxed in r²SCAN", "program": "dft"}, "caution": "The crystal's structure or ground state is in some doubt; see the notes after the results.", "structure": {"cell": {"a": 3.68, "c": 8.883}, "sites": [["Hf", "1a", 0, 0, 0], ["V", "1b", 0.5, 0.5, 0.4615], ["Cu", "2c", 0.5, 0, 0.722], ["Ge", "1a", 0, 0, 0.5403], ["Ge", "1b", 0.5, 0.5, 0.9062], ["Ge", "2c", 0.5, 0, 0.2451]], "relaxed_in": "r²SCAN", "starting_structure": "a calculated one from the Open Quantum Materials Database"}, "ground_state": {"method": "r²SCAN", "program": "dft", "energy_above_hull_meV_per_atom": 51, "magnetic_order": "ferromagnetic", "kind_of_order_is_decided_in_this_method": false}, "notes_on_the_results": {"notes": ["The anisotropy is not settled, since in r²SCAN the moments shrink to 0.10 μB or less, from 0.12 in the ground state.", "The remaining notes are on the crystal's structure and ground state.", "The magnetic order is undecided, since the lowest states are too close to rank with confidence. DFT often gives a metal weak moments that the real one lacks, so this one's may not be real."]}, "run_times": {"this_calculation": ["r²SCAN single point with force-theorem magnetic anisotropy (8 atoms, 432 k-points, spin-polarised): 3.3 min on 4 vCPUs (AMD EPYC)."]}}